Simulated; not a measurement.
{"formula": "TiRhPt6", "space_group": "P4/mmm", "property": "magnetic ground state among collinear orders", "method": {"name": "r²SCAN", "program": "dft", "known_error": "On metals with no moment on V to Ni or in an f shell in our tests, it told rightly whether a magnet has a net moment or is an antiferromagnet in 4 of 7, gave moments to 7 of 18 that have no magnetic order, and made weak magnets' moments several times too large. Its competing phases and elements may have used any of our builds. Put on one zero, their energies agreed within 0.13 meV per atom in nine of ten, but about one magnetic run in fifty ended in another state."}, "notes": ["The moments are spins alone, and a site's is that within a sphere whose radius is about 0.4 of its atom's shortest bond.", "A label such as Pt2 counts that element's sites, in the structure's order.", "The values with spin–orbit coupling rest on a further run, with no atom moved and the spins started along c. All the others leave it out.", "The magnetic orders were compared without spin–orbit coupling, which is strong on Rh, and can change which is lowest.", "r²SCAN can give a metal moments that are too large, or that the real one lacks, and can choose the wrong order."], "caution": "Some of these results are doubtful; see the notes after them.", "values": {"magnetic_order": "antiferromagnetic", "kind_of_order_is_decided_in_this_method": false, "net_moment_μB_per_formula_unit": 0.0, "site_moments_μB": {"Rh": [0.92, -0.92], "Pt2": [0.04, -0.04]}, "with_spin_orbit": {"sizes_of_spin_moments_μB": {"Rh": 0.52}}, "without_it_on_the_same_k_points": {"sizes_of_spin_moments_μB": {"Rh": 0.83}}, "list_of_orders": [{"order": "parallel spins (0.7 μB on Rh)", "energy_meV_per_magnetic_atom": 0}, {"order": "the ground state's order (spins opposed in none of the Rh–Rh pairs at 3.92 Å and all at 5.54 Å)", "energy_meV_per_magnetic_atom": 4.2}, {"order": "spins opposed in none of the Rh–Rh pairs at 3.92 Å and 1/4 at 5.54 Å", "energy_meV_per_magnetic_atom": 14.3}, {"order": "spins opposed in all of the Rh–Rh pairs at 3.92 Å and none at 5.54 Å (0.7 μB on Rh)", "energy_meV_per_magnetic_atom": 19.4}]}, "structure": {"cell": {"a": 5.539, "c": 3.915}, "sites": [["Ti", "1a", 0, 0, 0], ["Rh", "1c", 0.5, 0.5, 0], ["Pt", "2f", 0, 0.5, 0], ["Pt", "4k", 0.2476, 0.2476, 0.5]], "relaxed_in": "r²SCAN", "starting_structure": "a calculated one from the Alexandria database"}, "ground_state": {"method": "r²SCAN", "program": "dft", "energy_above_hull_meV_per_atom": 55}, "notes_on_the_results": {"notes": ["By their coarse meshes of k-points, the list's energies can be several meV off.", "The magnetic order is undecided, since the lowest states are too close to rank with confidence. One of them has a net moment of 1.6 μB per formula unit, and the values are for another. Spins are parallel out to 3.92 Å, and opposed in all of the Rh–Rh pairs at 5.54 Å and in all at 6.78 Å. The spins form alternating (110) layers, 3.9 Å apart.", "This is the lowest state found from eight collinear starts. The list's distances and energies, per Rh, are from rougher runs with fewer k-points, on the structure relaxed from parallel spins. With the full k-points, and relaxed only where that promised a gain, this state lies 0.6 meV per Rh below parallel spins. Relaxing this order promised next to no gain, so its structure is the one to which the parallel start relaxed. The list leaves out further states, from +23 up."]}}